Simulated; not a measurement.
{"formula": "TlIBr2", "space_group": "R-3m", "property": "spin–orbit splittings at the band edges", "method": {"name": "r²SCAN with spin–orbit coupling", "program": "dft", "known_error": "In our tests on 11 semiconductors with no atom heavier than tellurium, r²SCAN's split-off energies were typically 5% under the measured ones (in Carrier and Wei, arXiv:cond-mat/0403409), while its gaps are usually too narrow, and its spin splittings have had only one test against measurement (Sakano et al., arXiv:1205.3005)."}, "notes": ["The bands, and so the gap, were made self-consistent with spin–orbit coupling, with no atom moved.", "The crystal has an inversion, which with time reversal keeps every level twofold, so no band's spins are split.", "Coordinates of k are in the reciprocal axes of the conventional cell.", "The remaining notes are on the crystal's structure and ground state.", "The gap of a halide in r²SCAN+rVV10 is typically 25 to 35% too narrow, by our tests.", "With spin–orbit coupling a gap in r²SCAN+rVV10 is usually too narrow, so it needn't be nearer the real one than the gap without."], "values": {"r²SCAN_gap_without_the_coupling_eV": 1.68, "r²SCAN_gap_with_the_coupling_eV": 1.39, "valence_top_at": "zone-boundary point k = (0, 0, 1.5)", "conduction_bottom_at": "zone-boundary point k = (0, 0.5, 1)", "valence_spin_splitting_meV": 0, "valence_spin_splitting_coefficient_α_eV_Å": 0, "conduction_spin_splitting_meV": 0, "conduction_spin_splitting_coefficient_α_eV_Å": 0}, "structure": {"cell": {"a": 4.795, "c": 26.744}, "sites": [["Tl", "3a", 0, 0, 0], ["I", "3b", 0, 0, 0.5], ["Br", "6c", 0, 0, 0.3984]], "relaxed_in": "r²SCAN+rVV10", "starting_structure": "a calculated one from the Alexandria database"}, "ground_state": {"method": "r²SCAN+rVV10", "program": "dft", "energy_above_hull_meV_per_atom": 111, "magnetic_order": "none"}, "notes_on_the_results": {"notes": ["Without the coupling, neither edge is a threefold level that lies clear of the other bands, so no split-off energy is given."]}, "run_times": {"this_property": ["r²SCAN single point, 2 runs (4 atoms): 5 s (50 k-points) and 7 s (256 k-points) on 4 vCPUs (Intel Xeon).", "r²SCAN single point with band energies, 2 runs (4 atoms, 50 k-points): 4 s (bands at 56 k-points) and 8 s (bands at 34 k-points) on 4 vCPUs (Intel Xeon).", "r²SCAN+SOC single point with band energies (4 atoms, 50 k-points, with a search for the band edges over many further k-points): 4 s on 16 vCPUs (AMD EPYC).", "Together these used 2.7 vCPU-minutes."]}}